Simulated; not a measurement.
{"formula": "Cs2CdGeCl6", "space_group": "Fm-3m", "property": "band gap", "method": {"name": "HSE06, without phonons or spin–orbit coupling, but for the values that name the coupling", "program": "dft", "known_error": "In our tests on 31 oxides and halides of Zn, Cd, Ga, In, Ge, Sn or Sb, HSE06's gap was nearly always narrower than the measured one, by 0.55 eV on average."}, "notes": ["HSE06's band edges were sought on its k-mesh, at points where the ground state's bands lie at or near their edges, and where its own levels pointed to a narrower gap. So a place that symmetry doesn't fix is usually taken from those bands, and is only rough.", "Coordinates of k are in the reciprocal axes of the conventional cell."], "values": {"band_gap_eV": 2.66, "gap_type": "indirect", "valence_top_at": "X", "conduction_bottom_at": "L", "least_direct_gap_eV": 3.53, "least_direct_gap_at": "near k = (0.65, 0.44, 0.4)", "band_gap_with_spin_orbit_eV": 2.66}, "structure": {"cell": {"a": 10.47}, "sites": [["Cs", "8c", 0.25, 0.25, 0.25], ["Cd", "4a", 0, 0, 0], ["Ge", "4b", 0.5, 0.5, 0.5], ["Cl", "24e", 0.2495, 0, 0]], "relaxed_in": "r²SCAN+rVV10", "starting_structure": "a calculated one from the Open Quantum Materials Database"}, "ground_state": {"method": "r²SCAN+rVV10", "program": "dft", "energy_above_hull_meV_per_atom": 16, "band_gap_eV": 2.1, "magnetic_order": "none"}, "notes_on_the_results": {"notes": ["Spin–orbit coupling doesn't change the gap in r²SCAN on this structure, and so is taken not to change HSE06's."]}, "run_times": {"this_property": ["HSE06 single point with band energies (10 atoms, 3×3×3 k-mesh, bands at 4 k-points): 10 s on 16 vCPUs (Intel Xeon).", "r²SCAN single point, 2 runs (10 atoms): 9 s (3×3×3 k-mesh) and 9 s (5×5×5 k-mesh) on 4 vCPUs (Intel Xeon).", "r²SCAN single point with band energies, 4 runs (10 atoms, 3×3×3 k-mesh): from 8 s (bands at 7 k-points) to 14 s (bands at 15 k-points) on 4 vCPUs (Intel Xeon), summing to 39 s.", "r²SCAN+SOC single point with band energies (10 atoms, 3×3×3 k-mesh, with a search for the band edges over many further k-points): 9 s on 16 vCPUs (Intel Xeon).", "Together these used 8.9 vCPU-minutes.", "Of these, the runs added for a study of the band edges with spin–orbit coupling (methods run: r²SCAN, r²SCAN+SOC) used 6.2 vCPU-minutes.", "A calculation may also rest on runs that weren't added for it."]}}